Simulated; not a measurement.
{"formula": "ReCoB", "space_group": "Pnma", "property": "plasma frequency and Fermi velocity", "method": {"name": "r²SCAN", "program": "The DFT code and BoltzTraP2 26.3.1", "known_error": "In our tests on 28 metals, its plasma frequencies missed the measured ones by 13% in the median and were mostly too high, most of all in the magnets Fe and FeSn, at 1.7 and 2.6 times the measured."}, "notes": ["BoltzTraP2 interpolated the bands from 762 irreducible k-points. The sums over the Fermi surface are at 300 K, without spin–orbit coupling. The plasma frequency is Drude's, unscreened. All electrons are taken to have one mean free path λ, which isn't calculated. Correlations that make electrons heavier are left out.", "The remaining notes are on the crystal's structure and ground state.", "r²SCAN puts the magnetic metals Cr, Fe and Co too low in energy beside many of their compounds, so one that has been made can seem unstable, most of all where that element is among its competing phases."], "values": {"plasma_frequency_eV": 2.92, "rms_fermi_velocity_1e5_m_per_s": 2.28, "resistivity_times_mean_free_path_1e-16_ohm_m2": 13.9, "lowest_plasma_frequency_eV": 2.15, "highest_plasma_frequency_eV": 3.8, "resistivity_times_mean_free_path_along_best_axis_1e-16_ohm_m2": 8.71, "resistivity_times_mean_free_path_along_worst_axis_1e-16_ohm_m2": 23.6}, "structure": {"cell": {"a": 5.599, "b": 3.243, "c": 6.465}, "sites": [["Re", "4c", 0.0287, 0.25, 0.1714], ["Co", "4c", 0.1453, 0.25, 0.5552], ["B", "4c", 0.2698, 0.25, 0.8751]], "relaxed_in": "r²SCAN", "starting_structure": "a measured one from the Crystallography Open Database"}, "ground_state": {"method": "r²SCAN", "program": "dft", "energy_above_hull_meV_per_atom": 27, "magnetic_order": "none"}, "notes_on_the_results": {"notes": ["The plasma frequency is 3.80 eV along b, 2.53 along c and 2.15 along a, with a root mean square of 2.92. On their own k-mesh, these sums have 0.61 states per eV and atom at the Fermi level.", "The resistivity times λ is 8.71 × 10⁻¹⁶ Ω m² along b, 17.1 along c and 23.6 along a, with a harmonic mean of 13.9."]}, "run_times": {"this_property": ["r²SCAN single point with band energies, 5 runs (12 atoms, 360 k-points): from 10 s (bands at 117 k-points) to 19 s (bands at 762 k-points) on 16 vCPUs (AMD EPYC), summing to 67 s.", "BoltzTraP2, band interpolation and Boltzmann transport, 3 runs (12 atoms, 7 bands): from 6 s (117 irreducible k-points) to 9 s (762 irreducible k-points) on 4 vCPUs (AMD EPYC), summing to 21 s.", "Together these used 19 vCPU-minutes."]}}